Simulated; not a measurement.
{"formula": "Cu3AsSe3S", "space_group": "Cm", "property": "relaxed structure and formation energy", "method": {"name": "r²SCAN", "program": "dft", "known_error": "On compounds other than oxides and halides in our tests, it missed measured formation enthalpies by 0.06 eV per atom and volumes by 1.6% on average. Its competing phases and elements may have used any of our builds. Put on one zero, their energies agreed within 0.13 meV per atom in nine of ten, but about one magnetic run in fifty ended in another state."}, "notes": ["A learned potential took the relaxation's first steps, and DFT finished it. No distortion of lower symmetry was looked for, except any that an order of spins or orbitals brings, so the crystal may be unstable against one.", "The hull is built from a list of measured and predicted phases of these elements, in the same method. Most of those were relaxed by a learned potential and then loosely by DFT, which in a few left the potential's cell as it was.", "In our tests the cohesive energies of 22 transition metals missed by 0.4 eV per atom on average, and a compound carries its elements' errors in proportion.", "The states at the Fermi level are averaged over about 0.1 eV.", "A label such as Cu1 counts that element's sites, in the structure's order.", "Our list of phases has no other structure of this formula, so none was compared.", "r²SCAN puts Cu's and Ag's filled d levels too high, so such a compound's gap is typically 0.6 to 1.1 eV too narrow, and can close."], "structure": {"cell": {"a": 7.739, "b": 7.787, "c": 6.666, "beta": 125.11}, "sites": [["Cu", "2a", 0, 0, 0], ["Cu", "4b", 0.0224, 0.2632, 0.5252], ["As", "2a", 0.5228, 0, 0.0103], ["Se", "2a", 0.1359, 0, 0.7512], ["Se", "4b", 0.1451, 0.2454, 0.2693], ["S", "2a", 0.6414, 0, 0.7601]], "relaxed_in": "r²SCAN", "before_relaxation": {"source": "a calculated one from the Open Quantum Materials Database", "space_group": "Cm", "cell": {"a": 7.822, "b": 7.85, "c": 6.736, "beta": 125.27}, "sites": [["Cu", "2a", 0, 0, 0], ["Cu", "4b", 0.0209, 0.2614, 0.5211], ["As", "2a", 0.522, 0, 0.0043], ["Se", "2a", 0.1323, 0, 0.749], ["Se", "4b", 0.1444, 0.2443, 0.2678], ["S", "2a", 0.6421, 0, 0.7533]]}}, "values": {"formation_energy_eV_per_atom": -0.213, "energy_above_hull_meV_per_atom": 13, "cohesive_energy_eV_per_atom": 3.35, "band_gap_eV": 0.0, "states_at_fermi_level_per_eV_per_atom": 0.2, "unenhanced_sommerfeld_coefficient_mJ_per_K2_per_mol_of_atoms": 0.46, "density_g_per_cm3": 5.4, "volume_Å3_per_atom": 20.54, "magnetic_order": "none", "dimensions_of_bonding": 3, "is_polar": true, "nearest_neighbours_Å": {"Cu–S": 2.25, "As–S": 2.32, "Cu–Se": 2.39}, "neighbours": {"Cu1": "1 S at 2.27 Å and 3 Se (2 at 2.41 and 1 at 2.42 Å) [CuSSe₃ tetrahedron, angles 105 to 112°]", "Cu2": "1 S at 2.25 Å and 3 Se at 2.39 Å [CuSSe₃ tetrahedron, angles 104 to 114°]", "As": "1 S at 2.32 Å and 3 Se (2 at 2.43 and 1 at 2.45 Å) [AsSSe₃ tetrahedron]", "Se1": "3 Cu (2 at 2.39 and 1 at 2.42 Å) and 1 As at 2.45 Å", "Se2": "3 Cu (2 at 2.39 and 1 at 2.41 Å) and 1 As at 2.43 Å", "S": "3 Cu (2 at 2.25 and 1 at 2.27 Å) and 1 As at 2.32 Å"}, "shortest_distances_of_other_pairs_Å": {"Cu–Cu": 3.69}, "lowest_mixture_of_other_formulas": [{"formula": "Cu3AsSe4", "space_group": "I-42m", "share_of_atoms": 0.5, "formation_energy_eV_per_atom": -0.194, "structure_is_from": "the Materials Project"}, {"formula": "Cu9As4S12", "space_group": "R3", "share_of_atoms": 0.26, "formation_energy_eV_per_atom": -0.323, "structure_is_by_analogy": true}, {"formula": "CuSe", "space_group": "P-3m1", "share_of_atoms": 0.188, "formation_energy_eV_per_atom": -0.203, "structure_is_from": "our own calculations"}, {"formula": "As2Se3", "space_group": "P2_1/c", "share_of_atoms": 0.052, "formation_energy_eV_per_atom": -0.141, "structure_is_from": "the Materials Project"}], "energy_above_that_mixture_meV_per_atom": 13}, "notes_on_the_results": {"notes": ["Through its 3 Se and 1 S, each Cu shares corners with 8 Cu (Cu–S/Se–Cu 107 to 118°) and 4 As. Through its 3 Se and 1 S, As shares corners with 12 Cu.", "The formation energy is relative to fcc Cu, black As (not its usual form), trigonal Se and orthorhombic S₈.", "No lower state came from starting with parallel spins.", "It has no gap, as the valence and conduction bands overlap, by at least 0.49 eV."]}, "run_times": {"relaxation_and_ground_state": ["The learned potential PET-MAD, first guess at the structure, which DFT may not use (8 atoms): 9 s on 4 vCPUs (AMD EPYC).", "r²SCAN single point, 4 runs (8 atoms): from 19 s (60 k-points, spin-polarised) to 36 s (200 k-points, spin-polarised, light settings) on 4 vCPUs (AMD EPYC), summing to 1.8 min.", "r²SCAN single point (8 atoms, 600 k-points): 20 s on 16 vCPUs (AMD EPYC).", "r²SCAN relaxation (8 atoms, 245 k-points, 5 steps): 19 s on 16 vCPUs (AMD EPYC).", "r²SCAN single point with band energies, 2 runs (8 atoms, 245 k-points): 28 s (bands at 408 k-points) and 60 s (bands at 1,274 k-points) on 16 vCPUs (AMD EPYC).", "r²SCAN single point with band energies (8 atoms, 245 k-points, bands at 23 k-points): 26 s on 4 vCPUs (AMD EPYC).", "Together these used 43 vCPU-minutes."]}}